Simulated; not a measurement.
{"formula": "FeNiPd", "space_group": "C2/m", "property": "Bader charges", "method": {"name": "r²SCAN, with Bader's analysis of the density", "program": "our DFT code", "known_error": "In our tests on over 100 crystals, our DFT code's and VASP's mean charges of an element differed by 0.01 e in the median, and by about 0.3 e at most, in perchlorates, where our DFT code's match a calculation with all the electrons."}, "notes": ["A Bader charge is not an oxidation state: in a salt it's usually smaller, and in an alloy it also counts how the atoms share the space.", "Our own script averages the atoms' charges, and gives any maximum of the density on a bond between two like atoms of a non-metal or metalloid to those atoms.", "Electrons between the atoms, as in an electride, count as an atom's unless the density has a maximum there.", "The remaining notes are on the crystal's structure and ground state.", "r²SCAN puts the magnetic metals Cr, Fe and Co too low in energy beside many of their compounds, so one that has been made can seem unstable, most of all where that element is among its competing phases.", "r²SCAN can give a metal moments that are too large, or that the real one lacks, and can choose the wrong order."], "values": {"mean_charges_e": {"Fe": 0.57, "Ni": -0.08, "Pd": -0.49}, "mean_basin_volumes_Å3": {"Fe": 10.7, "Ni": 11.6, "Pd": 15.6}}, "structure": {"cell": {"a": 8.494, "b": 3.548, "c": 5.329, "beta": 109.28}, "sites": [["Fe", "4i", 0.0022, 0, 0.2648], ["Ni", "4i", 0.3408, 0, 0.4276], ["Pd", "4i", 0.3327, 0, 0.9034]], "relaxed_in": "r²SCAN", "starting_structure": "a calculated one from the Alexandria database"}, "ground_state": {"method": "r²SCAN", "program": "our DFT code", "energy_above_hull_meV_per_atom": 57, "magnetic_order": "ferromagnetic"}, "run_times": {"this_property": ["Our DFT code, r²SCAN single point with Bader charges (6 atoms, 1,280 k-points, spin-polarised): 51 s on 16 vCPUs (AMD EPYC)."]}}